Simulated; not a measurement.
{"formula": "TaFe2Pt8", "space_group": "C2/m", "property": "electric field gradients and quadrupole couplings", "method": {"name": "r²SCAN", "program": "dft", "known_error": "These runs use the DFT code's usual PAW data, as the ground state did."}, "notes": ["The gradients are for atoms at rest. Vzz is the tensor's principal value of largest size. A coupling is the size of eQVzz/h, for the isotope's tabulated quadrupole moment Q (Stone, IAEA, INDC(NDS)-0833, 2021). A site's number counts its element's sites in the structure's order.", "Spin–orbit coupling is left out, which can move the gradients at and beside Ta and Pt. In our tests it moved some heavy elements' by next to nothing, and Bi's in Bi₂Se₃ by over half.", "The gradients are those of the magnetic state, whose order, uneven filling of the orbitals or slight distortion can give a site a gradient or an asymmetry that the structure's symmetry forbids. Where it makes a site's atoms differ, the largest is given. An NQR line leaves out the hyperfine field of that order, which would split it.", "The remaining notes are on the crystal's structure and ground state.", "r²SCAN puts the magnetic metals Cr, Fe and Co too low in energy beside many of their compounds, so one that has been made can seem unstable, most of all where that element is among its competing phases.", "r²SCAN can give a metal moments that are too large, or that the real one lacks, and can choose the wrong order."], "caution": "Some of these results are doubtful; see the notes after them.", "values": {"sites": {"Ta": {"Vzz_1e21_V_per_m2": -3.22, "asymmetry": 0.8, "isotope": "181Ta", "quadrupole_coupling_size_MHz": 247, "highest_NQR_line_MHz": 49.2}, "Fe": {"Vzz_1e21_V_per_m2": 0.93, "asymmetry": 0.87}, "Pt1": {"Vzz_1e21_V_per_m2": 7.62, "asymmetry": 0.38, "Vzz_axis": "at 54° to its shortest bond (to Fe)"}, "Pt2": {"Vzz_1e21_V_per_m2": -2.26, "asymmetry": 0.54, "Vzz_axis": "along b"}, "Pt3": {"Vzz_1e21_V_per_m2": -13.4, "asymmetry": 0.79, "Vzz_axis": "at 47° to its shortest bond (to Pt)"}, "Pt4": {"Vzz_1e21_V_per_m2": -5.42, "asymmetry": 0.24, "Vzz_axis": "at 39° to its shortest bond (to Fe)"}}}, "structure": {"cell": {"a": 14.027, "b": 3.944, "c": 6.267, "beta": 107.53}, "sites": [["Ta", "2a", 0, 0, 0], ["Fe", "4i", 0.2795, 0, 0.3552], ["Pt", "4i", 0.104, 0, 0.4525], ["Pt", "4i", 0.1817, 0, 0.9184], ["Pt", "4i", 0.3603, 0, 0.812], ["Pt", "4i", 0.4564, 0, 0.2732]], "relaxed_in": "r²SCAN", "starting_structure": "a calculated one from the Alexandria database"}, "ground_state": {"method": "r²SCAN", "program": "dft", "energy_above_hull_meV_per_atom": 47, "magnetic_order": "ferromagnetic"}, "notes_on_the_results": {"notes": ["By Löwdin's projections in the DFT code, Pt1's d orbitals hold 9.02 electrons, and dxy + dx²−y² − (dxz + dyz)/2 − dz² is −0.03, with z along the axis of Vzz; Pt3's d orbitals hold 9.00 electrons, and dxy + dx²−y² − (dxz + dyz)/2 − dz² is −0.03, with z along the axis of Vzz; Pt4's d orbitals hold 8.97 electrons, and dxy + dx²−y² − (dxz + dyz)/2 − dz² is −0.04, with z along the axis of Vzz. These counts move charge from anions to cations, so they compare only between sites with like neighbours, and to about 0.03 electron. A positive imbalance makes Vzz more positive, but uneven p orbitals, which aren't counted, often outweigh it.", "The gradient at Pt1, Pt2, Pt3 and Pt4 is what is left of large parts that cancel.", "At Ta and Fe, a coarser mesh of k-points may change the gradient by up to a quarter, or by 0.04 × 10²¹ V/m² where it is small.", "We haven't compared a gradient at Pt1, Pt2, Pt3 and Pt4 with measurement, so the known error doesn't cover it.", "Where the asymmetry is near 1, Vzz's sign and axis say little."]}, "run_times": {"this_property": ["r²SCAN single point with electric field gradients (11 atoms, 1,250 k-points, spin-polarised): 1.9 min on 16 vCPUs (Intel Xeon).", "r²SCAN single point with electric field gradients on a coarser k-mesh as a check (11 atoms, 600 k-points, spin-polarised): 2.1 min on 16 vCPUs (Intel Xeon).", "r²SCAN single point (11 atoms, 640 k-points, spin-polarised): 85 s on 16 vCPUs (Intel Xeon).", "Together these used 86 vCPU-minutes."]}}